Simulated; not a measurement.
{"formula": "Zr2PdPtGa2", "space_group": "P-6m2", "property": "orbital make-up of the electronic states", "method": {"name": "r²SCAN, with Löwdin's projections of the states", "program": "our DFT code", "known_error": "In our tests on 61 crystals, our DFT code and VASP agreed within 0.05 eV on a centre and 1 point on a share nine times in ten, but another choice of orbitals often changes a share by 10 to 60% of itself, and typically moves a centre by 0.1 eV, or by 0.3 for an early metal's d and 0.7 for a metal's p."}, "notes": ["Our DFT code projects the states on free atoms' orbitals, made orthogonal by Löwdin's method, and our own script averages over energy, so counts and shares are approximate.", "A shell's centre is the mean energy of the middle 80% of its filled states, over all its element's atoms, and its marks are the means around their 10% and 90% points. Its count includes its share of the bonds, so a formally empty shell has one too.", "Energies are from the Fermi level, and states are counted down to −12 eV, or −17 for Zr 4d, Ga 4s and Ga 4p. A shell may have gaps between its marks, so its centre is a mean and needn't be a level. Weight in a distant band can pull a mark far out, and the centre too.", "Densities of states are of both spins, and are converged to about 5%, except beside narrow peaks and in dips. Those at the Fermi level are averaged over about 0.1 eV, so beside a steep edge they take in its tail.", "The rest of the states lies in shells that aren't named, such as most elements' outer s, or in no orbital, as between the atoms. Most metals' empty p shells aren't projected on, so their neighbours' counts and shares take in part of that weight.", "These states are calculated without spin–orbit coupling, which would split Pt 5d."], "caution": "The crystal's structure or ground state is in some doubt; see the notes after the results.", "structure": {"cell": {"a": 4.466, "c": 5.957}, "sites": [["Zr", "2g", 0, 0, 0.2526], ["Pd", "1c", "1/3", "2/3", 0], ["Pt", "1f", "2/3", "1/3", 0.5], ["Ga", "1d", "1/3", "2/3", 0.5], ["Ga", "1e", "2/3", "1/3", 0]], "relaxed_in": "r²SCAN", "starting_structure": "a calculated one from the Open Quantum Materials Database"}, "values": {"filled_shells": {"Zr 4d": {"electrons_per_atom": 3.0, "centre_eV": -2.49, "lower_mark_eV": -6.1, "upper_mark_eV": -0.4}, "Pd 4d": {"electrons_per_atom": 9.2, "centre_eV": -3.67, "lower_mark_eV": -4.8, "upper_mark_eV": -2.3}, "Pt 5d": {"electrons_per_atom": 8.9, "centre_eV": -3.94, "lower_mark_eV": -5.3, "upper_mark_eV": -2.2}, "Ga 4s": {"electrons_per_atom": 1.2, "centre_eV": -7.01, "lower_mark_eV": -8.7, "upper_mark_eV": -2.2}, "Ga 4p": {"electrons_per_atom": 2.4, "centre_eV": -3.04, "lower_mark_eV": -5.9, "upper_mark_eV": -0.6}}, "states_at_the_fermi_level_per_eV_per_atom": 0.38, "mean_states_per_eV_per_atom_in_ranges_from_the_fermi_level": {"−1.5 to 0 eV": 0.58, "−0.3 to 0 eV": 0.47, "0 to 0.3 eV": 0.48, "0 to 1.5 eV": 0.5}, "shares_at_the_fermi_level_percent": {"Zr 4d": 51, "Ga 4p": 23, "Pt 5d": 9, "Pd 4d": 9, "Ga 4s": 2, "the rest": 6}, "states_at_the_fermi_level_per_eV_per_atom_of_its_element": {"Zr 4d": 0.59, "Pd 4d": 0.2, "Pt 5d": 0.21, "Ga 4s": 0.024, "Ga 4p": 0.27}}, "ground_state": {"method": "r²SCAN", "program": "our DFT code", "energy_above_hull_meV_per_atom": 65, "magnetic_order": "antiferromagnetic"}, "notes_on_the_results": {"notes": ["Within 1.5 eV of the Fermi level the density of states, per eV and atom and averaged over about 0.1 eV, is highest (0.72) at −0.50 eV. Within 1.5 eV of the Fermi level it is lowest (0.31) at +1.05 eV.", "The remaining notes are on the crystal's structure and ground state.", "DFT often gives a metal weak moments that the real one lacks, so this one's may not be real.", "Against the structure on which the magnetic orders were first compared, the lowest one's relaxation strains the crystal by up to 2.5%."]}, "run_times": {"this_property": ["Our DFT code, r²SCAN single point with density of states (12 atoms, 9×9×9 k-mesh, 17×17×17 k-mesh for the density of states, spin-polarised): 2.5 min on 16 vCPUs (AMD EPYC)."]}}